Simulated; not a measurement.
{"formula": "Ta5Al2Sn", "space_group": "Fmmm", "property": "orbital make-up of the electronic states", "method": {"name": "r²SCAN, with Löwdin's projections of the states", "program": "our DFT code", "known_error": "In our tests on 61 crystals, our DFT code and VASP agreed within 0.05 eV on a centre and 1 point on a share nine times in ten, but another choice of orbitals often changes a share by 10 to 60% of itself, and typically moves a centre by 0.1 eV, or by 0.3 for an early metal's d and 0.7 for a metal's p."}, "notes": ["Our DFT code projects the states on free atoms' orbitals, made orthogonal by Löwdin's method, and our own script averages over energy, so counts and shares are approximate.", "A shell's centre is the mean energy of the middle 80% of its filled states, over all its element's atoms, and its marks are the means around their 10% and 90% points. Its count includes its share of the bonds, so a formally empty shell has one too.", "Energies are from the Fermi level, and states are counted down to −17 eV. A shell may have gaps between its marks, so its centre is a mean and needn't be a level. Weight in a distant band can pull a mark far out, and the centre too.", "Densities of states are of both spins, and are converged to about 5%, except beside narrow peaks and in dips. Those at the Fermi level are averaged over about 0.1 eV, so beside a steep edge they take in its tail.", "The rest of the states lies in shells that aren't named, such as most elements' outer s, or in no orbital, as between the atoms. Most metals' empty p shells aren't projected on, so their neighbours' counts and shares take in part of that weight.", "These states are calculated without spin–orbit coupling, which would split Sn 5p and Ta 5d.", "The remaining notes are on the crystal's structure and ground state.", "r²SCAN puts grey tin, the reference for Sn, about 0.1 eV per atom too far below white tin, the metal (against the real difference in Mehl et al., arXiv:2010.07168). So a metal's formation energy can be about 0.1 eV too high for each Sn atom, as our fit to measured intermetallics also finds, with a wide scatter. That changes its energy above the hull only where elemental Sn is a competing phase."], "structure": {"cell": {"a": 5.16, "b": 14.671, "c": 14.862}, "sites": [["Ta", "8g", 0.2445, 0, 0], ["Ta", "16m", 0, 0.1052, 0.1704], ["Ta", "16m", 0, 0.1814, 0.3991], ["Al", "8f", 0.25, 0.25, 0.25], ["Al", "8h", 0, 0.165, 0], ["Sn", "8i", 0, 0, 0.3305]], "relaxed_in": "r²SCAN", "starting_structure": "a calculated one, made by putting other elements into a structure from the Materials Project or the Crystallography Open Database and relaxing it with the learned potential PET-OMat"}, "values": {"filled_shells": {"Ta 5d": {"electrons_per_atom": 4.1, "centre_eV": -2.12, "lower_mark_eV": -5.0, "upper_mark_eV": -0.5}, "Al 3p": {"electrons_per_atom": 2.4, "centre_eV": -3.1, "lower_mark_eV": -6.5, "upper_mark_eV": -1.1}, "Sn 5s": {"electrons_per_atom": 1.2, "centre_eV": -8.63, "lower_mark_eV": -10.2, "upper_mark_eV": -4.5}, "Sn 5p": {"electrons_per_atom": 2.9, "centre_eV": -3.61, "lower_mark_eV": -6.3, "upper_mark_eV": -1.5}}, "states_at_the_fermi_level_per_eV_per_atom": 0.65, "mean_states_per_eV_per_atom_in_ranges_from_the_fermi_level": {"−1.5 to 0 eV": 0.76, "−0.3 to 0 eV": 0.58, "0 to 0.3 eV": 0.65, "0 to 1.5 eV": 0.52}, "shares_at_the_fermi_level_percent": {"Ta 5d": 84, "Al 3p": 7, "Sn 5p": 2, "the rest": 7}, "states_at_the_fermi_level_per_eV_per_atom_of_its_element": {"Ta 5d": 0.87, "Al 3p": 0.18, "Sn 5s": 0.024, "Sn 5p": 0.13}}, "ground_state": {"method": "r²SCAN", "program": "our DFT code", "energy_above_hull_meV_per_atom": 31, "magnetic_order": "none"}, "notes_on_the_results": {"notes": ["Within 1.5 eV of the Fermi level the density of states, per eV and atom and averaged over about 0.1 eV, is highest (1.15) at −1.10 eV. Within 1.5 eV of the Fermi level it is lowest (0.32) at +0.55 eV."]}, "run_times": {"this_property": ["Our DFT code, r²SCAN single point with density of states (16 atoms, 8×8×8 k-mesh, 14×14×14 k-mesh for the density of states): 74 s on 16 vCPUs (AMD EPYC)."]}}